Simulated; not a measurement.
{"formula": "Sr2Pd5Ge3", "space_group": "Ibam", "property": "electric field gradients and quadrupole couplings", "method": {"name": "r²SCAN", "program": "dft", "known_error": "In our tests on 74 crystals, 83 quadrupole couplings of various elements lay typically 10% from the measured ones, and within 25% four times in five, though small ones can be far off."}, "caution": "Some of these results are doubtful; see the notes after them.", "structure": {"cell": {"a": 9.78, "b": 12.586, "c": 6.485}, "sites": [["Sr", "8j", 0.2491, 0.3691, 0], ["Pd", "4a", 0, 0, 0.25], ["Pd", "8g", 0, 0.234, 0.25], ["Pd", "8j", 0.1256, 0.613, 0], ["Ge", "4b", 0.5, 0, 0.25], ["Ge", "8j", 0.1221, 0.1226, 0]], "relaxed_in": "r²SCAN", "starting_structure": "a calculated one from the Alexandria database"}, "values": {"sites": null}, "ground_state": {"method": "r²SCAN", "program": "dft", "energy_above_hull_meV_per_atom": 25, "magnetic_order": "none"}, "notes_on_the_results": {"notes": ["The gradients are for atoms at rest. Vzz is the tensor's principal value of largest size, in 10²¹ V/m², and η its asymmetry. C_Q is the size of eQVzz/h, for ⁷³Ge, which has spin 9/2 and Q = −196 mb (Stone, IAEA, INDC(NDS)-0833, 2021). A site's number counts its element's sites in the structure's order. None is given as a value, since a gradient at Ge didn't settle.", "The gradient at Ge1 didn't settle, since its Vzz of about −0.85 changes by 0.41 on a coarser mesh of k-points.", "At Ge2, Vzz = −3.48 at 48° to its shortest bond (to Pd) and η = 0.36, so ⁷³Ge has C_Q = 16.5 MHz and its highest NQR line at 2.72 MHz.", "By Löwdin's projections, Ge2's p orbital along the axis of Vzz holds 0.99 electrons, and the two across it 0.95 each on average. These counts move charge from anions to cations, so they compare only between sites with like neighbours, and to about 0.03 electron. In our tests an imbalance of under 0.2 electron followed the gradient poorly.", "Vzz at other sites: Sr +1.50, Pd1 +8.12, Pd2 +7.51, Pd3 −3.32.", "At another element's site that isn't called unsure, a coarser mesh of k-points may change the gradient by up to a quarter, or by 0.04 × 10²¹ V/m² where it is small."]}, "run_times": {"this_property": ["r²SCAN single point with electric field gradients, 2 runs (20 atoms): 16 s (256 k-points) and 27 s (576 k-points) on 16 vCPUs (AMD EPYC).", "r²SCAN single point (20 atoms, 256 k-points): 30 s on 16 vCPUs (AMD EPYC).", "Together these used 19 vCPU-minutes."]}}